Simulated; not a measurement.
{"formula": "Bi2Mo3O12", "space_group": "P2_1/c", "property": "the band gap in LAK, TASK, mTASK or HLE17, semilocal stand-ins for a hybrid", "method": {"name": "a meta-GGA made for gaps, starting from the crystal as relaxed in r²SCAN", "program": "VASP 6.6.1", "settings": {"functional": "HLE17"}, "run_in": "HLE17", "in_general": "Each meta-GGA is self-consistent on the ground state's structure and magnetic order, without spin–orbit coupling. Against measured gaps, our mean signed errors for s–p semiconductors and for insulators over 4.5 eV were: TASK +0.1 and −0.5 eV, mTASK +0.4 and +0.5, LAK −0.2 and −2.4, HLE17 −0.3 and −1.7, and r²SCAN −0.6 and −2.5. All were low for oxides with empty d shells, and TASK averaged −0.7 in oxides and fluorides. VASP gives the levels, and our own scripts find the band edges. Any check in GPAW calls Libxc through a wrapper of our own for LAK and HLE17, and makes some of its PAW files afresh.", "caveats": ["HLE17's authors scaled its exchange and correlation empirically, partly to match semiconductors' measured band gaps, and this crystal may have been among those used."]}, "structure": {"cell": {"a": 7.709, "b": 11.463, "c": 11.951, "beta": 114.61}, "sites": [["Bi", "4e", 0.09, 0.1294, 0.4181], ["Bi", "4e", 0.2634, 0.6329, 0.7562], ["Mo", "4e", 0.0435, 0.6139, 0.4191], ["Mo", "4e", 0.2601, 0.1321, 0.8006], ["Mo", "4e", 0.4241, 0.6501, 0.1073], ["O", "4e", 0.0444, 0.2087, 0.8007], ["O", "4e", 0.0606, 0.0542, 0.2394], ["O", "4e", 0.1276, 0.2108, 0.0783], ["O", "4e", 0.1345, 0.5493, 0.5777], ["O", "4e", 0.1564, 0.0584, 0.6603], ["O", "4e", 0.2219, 0.6962, 0.1489], ["O", "4e", 0.2319, 0.7043, 0.4328], ["O", "4e", 0.2962, 0.5606, 0.9791], ["O", "4e", 0.3035, 0.0289, 0.9111], ["O", "4e", 0.3754, 0.2069, 0.4284], ["O", "4e", 0.4568, 0.0503, 0.2799], ["O", "4e", 0.4881, 0.185, 0.7973]], "relaxed_in": "r²SCAN", "starting_structure": "a calculated one from the Materials Project"}, "values": {"band_gap_in_HLE17_in_eV": 2.75, "excess_of_the_least_direct_gap_over_the_band_gap_in_HLE17_in_eV": 0.02}, "notes_on_the_results": {"notes": ["Band gap in HLE17, by VASP, on the structure that r²SCAN gave: 2.75 eV, indirect, from a point near k = (0.13, 0, 0.31) to Γ. At their nearest, the two edges' k-points lie 0.25 Å⁻¹ apart. The least direct gap is 2.78 eV, at a point near k = (0.1, 0, 0.26). Here k is in the reciprocal axes of the conventional cell.", "Band gap in r²SCAN itself, by our DFT code in the ground state: 2.90 eV, indirect, from a point near k = (0.17, 0, 0.33) to a point near k = (0.03, 0, 0.11)."]}, "run_times": {"this_calculation": ["VASP, HLE17 ground state and band-edge search (68 atoms, 12 k-points): 3.1 h on 16 vCPUs (AMD EPYC)."]}}